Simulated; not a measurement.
{"formula": "Ag2SnSe3", "space_group": "Imm2", "property": "a calculation that gave no result", "of": {"calculation": "G₀W₀", "settings": {"start": "HSE06"}}, "method": {"name": "G₀W₀, for the crystal as relaxed in r²SCAN+rVV10", "program": "dft"}, "notes": ["The remaining notes are on the crystal's structure and ground state.", "The ground state's two gaps alone don't show whether spin–orbit coupling has inverted the bands.", "r²SCAN+rVV10 puts Cu's and Ag's filled d levels too high, so such a compound's gap is typically 0.6 to 1.1 eV too narrow, and can close."], "caution": "Some of these results are doubtful; see the notes after them.", "structure": {"cell": {"a": 4.216, "b": 12.638, "c": 6.156}, "sites": [["Ag", "4d", 0, 0.3357, 0], ["Sn", "2a", 0, 0, 0.0338], ["Se", "2b", 0, 0.5, 0.2707], ["Se", "4d", 0, 0.1679, 0.2512]], "relaxed_in": "r²SCAN+rVV10", "starting_structure": "a calculated one from the Open Quantum Materials Database"}, "ground_state": {"method": "r²SCAN+rVV10", "program": "dft", "energy_above_hull_meV_per_atom": 34, "magnetic_order": "none"}, "notes_on_the_results": {"notes": ["Those differ slightly, which adds to the error of any difference between the runs, and can by itself fail a check.", "The basis couldn't be extrapolated, since the starting functional has too narrow a gap, or doesn't converge, on the coarser k-meshes to which we limit that step. It counts as no value, but on 72 k-points and with nothing extrapolated, the gap was 0.12 eV at the start and 0.04 in G₀W₀.", "The remaining notes are on the crystal's structure and ground state.", "Another structure of this formula, one built by analogy in space group Cc, lies 16 meV per atom below the crystal."]}, "run_times": {"this_calculation": ["G₀W₀@HSE06 quasiparticle energies with their ground state (6 atoms, 36 k-points, 422 bands, 100 eV screening cutoff): 3.1 min on 16 vCPUs (AMD EPYC).", "G₀W₀@HSE06 quasiparticle energies with their ground state (6 atoms, 72 k-points, 422 bands, 100 eV screening cutoff): 88 s on 16 vCPUs (Intel Xeon).", "G₀W₀@HSE06 quasiparticle energies with their ground state, stopped by an error, 2 runs (6 atoms, 100 eV screening cutoff): 1.7 min (2×2×2 k-mesh) and 2.9 min (16 k-points) on 4 vCPUs (Intel Xeon).", "Together these used 92 vCPU-minutes."]}}